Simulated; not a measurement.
{"title": "CCl₄ breaking its C–Cl bond, on bare Ni(111)", "sort": "an etchant's dissociation", "process": "chemical etching, by neutral molecules or atoms in a vacuum, with no ions, light or solvent", "equation": "the surface + CCl₄(g) → CCl₃ (on 3 Ni) + Cl (on 3 Ni), where the CCl₃ is held only through its Cl, with no bond from its C to the surface", "notation": "A star marks an atom that is bound to the rest of the solid, a dot a dangling bond, and (g) one molecule or atom in the gas.", "surface": "bare Ni(111).", "molecules": ["CCl₄, carbon tetrachloride"], "series": [{"series": "A molecule breaks one of its bonds on a bare surface (the surface: bare Ni(111))", "what_changes": "the etchant", "here": "CCl₄"}, {"series": "A molecule breaks one of its bonds on a bare surface (the etchant: CCl₄)", "what_changes": "the surface and its site", "here": "bare Ni(111)"}], "method": {"slab": "The slab was cut from the bulk crystal, with 4 atomic layers. The lowest 2 are held at the bulk's places. For this record DFT relaxed all but the 32 held atoms of the slab's 64 (Ni₆₄), in a periodic cell of 9.80 by 9.80 Å at 120° (0.83 nm²) that is 25 Å high.", "dft": "Plane-wave PAW DFT, with a cutoff of 510 eV (around which the plane waves fade out), a 3×3 mesh of k-points shifted from Γ by 0.5 and 0.5 of a step, Gaussian smearing of 0.2 eV and a dipole correction. Each gas is one molecule in a box, at the same cutoff. Structures were converged on r²SCAN+rVV10's own forces, to 0.03 eV/Å unless a doubt says otherwise, by our optimiser, in which a learned potential only chooses the next point. Each energy is then a single point with a search for lower electronic states, magnetic ones included. That search keeps the metal's magnetic order.", "search": "Paths were searched with the potential PET-MAD (PET-MAD-S 1.6, learned from r²SCAN without spin), with D3(BJ) added. From 2 choices of reacting atoms it relaxed 124 poses with the bonds half made, tried to climb from 21 of them to saddles, and drove the bonds from 10 other starts, and found 16 paths, repeats included. The choices were of these sorts: with only Cl drawn to Ni; with Cl drawn to Ni and C to Ni. 4 of the lowest paths were then tried in DFT. The record gives one that runs downhill from the gas if there is one, and otherwise the lowest, preferring those without side reactions. A lower path, or another reaction altogether, may exist. Any barrier between the gas and the path's start wasn't searched for in DFT. Beside those counts, a second search from 39 new starts, with another learned potential, offered DFT two further paths. The lowest product was sought from poses of the whole gas, and then by 613 relaxations in another learned potential, with the fragments set down at random sites or as in like cases' products. DFT relaxed 1 of the forms that those searches gave. The times that are listed leave out those searches' runs on the potentials.", "zero_point_terms": "They are harmonic, from the vibrations of 7 atoms at and around the reacting bonds, with all the others held.", "warnings": "The optimiser's points go through the program's interface for dynamics, which can warn of a trajectory's energy whenever the search jumps to an unrelated structure. A real change of electronic state at a given structure shows against its single point, and is then listed as a doubt."}, "known_errors": ["This sort of step hasn't been checked against measurements. Where 17 saddles from the same search were set against experiments, mostly for small molecules on silicon and metals, r²SCAN+rVV10's energy from the gas was off by 0.38 eV on average (70% of their mean size), and too low in 16. In a related check of 14 measured bonds of H, O, Cl and I atoms to metals, r²SCAN+rVV10 overbound by a mean 12% (28% in the four with a halogen), where RPBE erred by 5%.", "In a random 44 steps with a whole barrier, a harder search from another seed moved that by a mean 0.04 eV (3%), and lowered no highest saddle by over 0.05 eV, but in two it found only a barrier 0.3 or 0.5 eV (5 or 48%) higher. Of eight with a partial or stray path, it lowered one by 1.05 eV (75% of those barriers' mean). Of 11 with no barrier, it gave a saddle in one. ", "Energies are electronic ones, extrapolated to no smearing, with no zero-point, thermal or entropy terms and no spin–orbit coupling. They hold for this slab and coverage, and the slab's size wasn't varied for this case."], "reacting_bonds": {"mechanism_searched": "One C–Cl bond parts. The halves were drawn towards open atoms of the surface, but are free to end anywhere, or to part further.", "site_and_mechanism": "with Cl drawn to Ni and C to Ni", "bonds_to_break": ["Cl66–C65"], "pairs_that_the_search_drew_together": ["Ni49–Cl66", "Ni50–C65"]}, "outcome": "No barrier was found along this path. DFT followed it downhill to the reacted state. It starts 1.00 eV below the reactants apart, with the gas's nearest atom 2.3 Å from one of the surface's. That took a rough scan of the bonds' lengths out of a shallow minimum, which rose by no more than 0.01 eV. The lowest product found with no other bond of the gas parted is another form of CCl₃ (on 3 Ni) + Cl (on 3 Ni).", "values": [{"quantity": "barrier from the path's start to its end", "definition": "No saddle was found, in r²SCAN+rVV10. The other methods didn't test that.", "eV": {"r²SCAN+rVV10": 0.0}}, {"quantity": "adsorption energy", "definition": "The energy of the path's start less that of the reactants apart. It's negative where the gas binds, before it reacts. Only places near the reacting sites were searched.", "eV": {"r²SCAN+rVV10": -1.0, "rev-vdW-DF2": -0.67, "RPBE": 0.72}, "zero_point_term_to_add_eV": {"r²SCAN+rVV10": -0.02}}, {"quantity": "reaction energy", "definition": "The energy of the path's end less that of the reactants apart. It's negative where the step releases energy. The product is the minimum in which this path ends, and may not be the lowest.", "eV": {"r²SCAN+rVV10": -2.61, "rev-vdW-DF2": -1.76, "RPBE": -0.2}, "zero_point_term_to_add_eV": {"r²SCAN+rVV10": -0.04}}, {"quantity": "reaction energy to the lowest product found", "definition": "The energy of the same bond's splitting, to the lowest product of a separate search over sites and conformers, which a learned potential proposed and DFT relaxed. No path to that product was calculated. This case's series take this value. In it C65 is bonded to Cl69, Ni55, Cl67 and Cl68; Cl66 is bonded to Ni64, Ni61 and Ni49.", "eV": {"r²SCAN+rVV10": -3.5, "rev-vdW-DF2": -2.72, "RPBE": -1.12}}], "states": {"about": "All of these are r²SCAN+rVV10's, unless a key names another method. An atom's number is its place in the cell, and a bonded neighbour is any atom within about 1.3 times the sum of the covalent radii, which at a saddle can be a mere contact. Energies count from the surface before the step, with any arriving gas far away. Atoms' moments are Hirshfeld's. Where a molecule has no bound empty level, its LUMO is a state of its box. A d band's centre is taken from 10 eV below the Fermi level to 5 eV above. The dipole is the whole cell's, and is positive where its positive end is on top.", "in_order": [{"state": "the surface before the step", "is": "a minimum", "bonded_neighbours_Å": {"Ni49": "9 Ni at 2.44 to 2.45", "Ni50": "9 Ni at 2.44 to 2.45"}, "bader_charges_e": {"Ni49": -0.03, "Ni50": -0.03}, "moments_muB": {"cell": 50.64, "Ni49": 0.81, "Ni50": 0.81}, "work_function_eV": 4.99, "d_band_centres_from_the_fermi_level_eV": {"Ni49": -1.93, "Ni50": -1.93}, "cell's_moment_by_method_muB": {"r²SCAN+rVV10": 50.6, "rev-vdW-DF2": 41.1, "RPBE": 41.9}, "dipole_e_Å": 0.0}, {"state": "the arriving gas", "is": "a molecule of CCl₄", "lengths_Å": {"Cl66–C65": 1.77}, "bonded_neighbours_Å": {"C65": "Cl67 1.77, Cl68 1.77, Cl66 1.77, Cl69 1.77", "Cl66": "C65 1.77"}, "bader_charges_e": {"C65": 0.54, "Cl66": -0.13}, "homo_lumo_gap_eV": {"r²SCAN+rVV10": 5.31}}, {"state": "the path's start", "is": "a minimum", "energy_eV": -1.0, "lengths_Å": {"Cl66–C65": 1.84, "Ni49–Cl66": 3.27, "Ni50–C65": 3.31}, "bonded_neighbours_Å": {"Ni49": "9 Ni at 2.40 to 2.47", "Ni50": "Cl66 2.31, 9 Ni at 2.44 to 2.52", "C65": "Cl68 1.73, Cl66 1.84, Cl69 1.85, Cl67 1.85", "Cl66": "C65 1.84, Ni50 2.31"}, "bader_charges_e": {"Ni49": -0.04, "Ni50": 0.08, "C65": 0.41, "Cl66": -0.19, "sum over the atoms from the gas": -0.28}, "moments_muB": {"cell": 50.1, "Ni49": 0.79, "Ni50": 0.74, "C65": -0.02, "Cl66": 0.01}, "work_function_eV": 4.06, "dipole_e_Å": 0.43, "other_bonds_since_the_reactants": "Ni50–Cl66, Ni51–Cl67 and Ni62–Cl69 formed"}, {"state": "the path's end", "is": "a minimum", "energy_eV": -2.61, "lengths_Å": {"Cl66–C65": 4.52, "Ni49–Cl66": 2.29, "Ni50–C65": 4.25}, "bonded_neighbours_Å": {"Ni49": "Cl66 2.29, 9 Ni at 2.41 to 2.52", "Ni50": "Cl66 2.31, 9 Ni at 2.39 to 2.49", "C65": "Cl69 1.86, Cl67 1.86, Cl68 1.86", "Cl66": "Ni54 2.29, Ni49 2.29, Ni50 2.31"}, "bader_charges_e": {"Ni49": 0.12, "Ni50": 0.14, "C65": 0.23, "Cl66": -0.51, "sum over the atoms from the gas": -1.07}, "moments_muB": {"cell": 50.35, "Ni49": 0.74, "Ni50": 0.77, "C65": -0.02, "Cl66": 0.07}, "work_function_eV": 5.22, "dipole_e_Å": -0.11, "other_bonds_since_the_reactants": "Ni50–Cl66, Ni51–Cl67, Ni54–Cl66, Ni62–Cl69 and Ni63–Cl68 formed"}]}, "structures": {"about": "Positions in Å of the reacting groups and the atoms that hold them, with the vacuum along +z. The minima and saddles are r²SCAN+rVV10's. The slab is periodic in its plane, so two bonded atoms may be printed a cell apart.", "the path's start": "Ni49 0.02 5.63 11.96; Ni50 -1.18 7.76 12.06; Ni51 -2.44 9.94 12.06; Ni54 1.26 7.77 11.96; Ni62 -3.70 7.76 12.06; Ni63 -4.92 9.92 11.94; C65 -2.45 8.49 15.03; Cl66 -0.97 7.63 14.35; Cl67 -2.45 10.20 14.33; Cl68 -2.46 8.49 16.76; Cl69 -3.93 7.63 14.33", "the path's end": "Ni49 0.01 5.62 12.01; Ni50 -1.23 7.78 12.00; Ni51 -2.42 9.92 12.06; Ni54 1.27 7.80 12.01; Ni62 -3.68 7.74 12.06; Ni63 -4.93 9.92 12.04; C65 -3.70 9.21 15.13; Cl66 0.03 7.05 13.79; Cl67 -2.25 10.06 14.35; Cl68 -5.16 10.06 14.34; Cl69 -3.71 7.53 14.35"}, "run_times": ["search for the step's paths with the learned potential PET-MAD and D3(BJ) (69 atoms): 1,363 s on 16 vCPUs (AMD EPYC).", "starts for a second search with the learned potential PET-MAD and D3(BJ) (69 atoms): 257 s on 8 vCPUs (AMD EPYC).", "searches for saddles and their ends with a learned potential, and not DFT (69 atoms): 37 s on one shared H100.", "single points on a second search's paths with the learned potential PET-MAD and D3(BJ) (69 atoms): 47 s on 4 vCPUs (AMD EPYC).", "r²SCAN+rVV10 relaxation, with the learned potential PET-MAD choosing the steps, 3 runs (64 to 69 atoms): 1,045 to 1,136 s each on 16 vCPUs (AMD EPYC 9755, Intel Xeon).", "r²SCAN+rVV10 single point, with a search for lower electronic states, 5 runs (64 to 69 atoms): 534 to 1,118 s each on 16 vCPUs (AMD EPYC, Intel Xeon, Intel Xeon 6975P-C).", "r²SCAN+rVV10 relaxation of a molecule in the DFT code, with the learned potential PET-MAD choosing the steps (5 atoms): 13 s on 8 vCPUs (AMD EPYC).", "r²SCAN+rVV10 single point of a molecule in the DFT code, with a search for lower electronic states (5 atoms): 16 s on 8 vCPUs (AMD EPYC).", "r²SCAN+rVV10 search for saddles and their ends in the DFT code, with the learned potential PET-MAD choosing the steps (69 atoms): 14,343 s on 16 vCPUs (Intel Xeon).", "rev-vdW-DF2 single point, with a search for lower electronic states, 2 runs (64 to 69 atoms): 230 to 270 s each on 16 vCPUs (AMD EPYC 9755, Intel Xeon 6975P-C).", "RPBE single point, with a search for lower electronic states, 2 runs (64 to 69 atoms): 279 to 341 s each on 16 vCPUs (AMD EPYC 9755, Intel Xeon Platinum 8488C).", "rev-vdW-DF2 single point of a molecule in the DFT code, with a search for lower electronic states (5 atoms): 15 s on 8 vCPUs (AMD EPYC).", "RPBE single point of a molecule in the DFT code, with a search for lower electronic states (5 atoms): 16 s on 8 vCPUs (Intel Xeon).", "rev-vdW-DF2 single points on 2 structures in the DFT code, with a search for lower electronic states (69 atoms): 474 s on 16 vCPUs (Intel Xeon 6975P-C).", "RPBE single points on 2 structures in the DFT code, with a search for lower electronic states (69 atoms): 527 s on 16 vCPUs (AMD EPYC).", "r²SCAN+rVV10 force constants by finite differences in the DFT code, 3 runs (64 to 69 atoms): 1,017 to 4,925 s each on 16 vCPUs (Intel Xeon, Intel Xeon 6975P-C).", "r²SCAN+rVV10 force constants by finite differences in the DFT code (5 atoms): 65 s on 8 vCPUs (AMD EPYC)."]}